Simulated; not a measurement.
{"formula": "Ni4TiS4", "space_group": "I-42m", "property": "orbital make-up of the electronic states", "method": {"name": "r²SCAN, with Löwdin's projections of the states", "program": "our DFT code", "known_error": "In our tests on 61 crystals, our DFT code and VASP agreed within 0.05 eV on a centre and 1 point on a share nine times in ten, but another choice of orbitals often changes a share by 10 to 60% of itself, and typically moves a centre by 0.1 eV, or by 0.3 for an early metal's d and 0.7 for a metal's p."}, "notes": ["Our DFT code projects the states on free atoms' orbitals, made orthogonal by Löwdin's method, and our own script averages over energy, so counts and shares are approximate.", "A shell's centre is the mean energy of the middle 80% of its filled states, over all its element's atoms, and its marks are the means around their 10% and 90% points. Its count includes its share of the bonds, so a formally empty shell has one too.", "Energies are from the Fermi level, and states are counted down to −12 eV, or −17 for Ti 3d and S 3p. A shell may have gaps between its marks, so its centre is a mean and needn't be a level. Weight in a distant band can pull a mark far out, and the centre too.", "Densities of states are of both spins, and are converged to about 5%, except beside narrow peaks and in dips. Those at the Fermi level are averaged over about 0.1 eV, so beside a steep edge they take in its tail.", "The rest of the states lies in shells that aren't named, such as most elements' outer s, or in no orbital, as between the atoms. Most metals' empty p shells aren't projected on, so their neighbours' counts and shares take in part of that weight."], "caution": "The crystal's structure or ground state is in some doubt; see the notes after the results.", "values": {"filled_shells": {"Ni 3d": {"electrons_per_atom": 8.8, "centre_eV": -1.77, "lower_mark_eV": -4.2, "upper_mark_eV": -0.6}, "Ti 3d": {"electrons_per_atom": 3.1, "centre_eV": -3.01, "lower_mark_eV": -7.9, "upper_mark_eV": -0.5}, "S 3p": {"electrons_per_atom": 4.6, "centre_eV": -5.05, "lower_mark_eV": -6.5, "upper_mark_eV": -2.1}}, "states_at_the_fermi_level_per_eV_per_atom": 0.69, "mean_states_per_eV_per_atom_in_ranges_from_the_fermi_level": {"−1.5 to 0 eV": 1.28, "−0.3 to 0 eV": 0.75, "0 to 0.3 eV": 0.82, "0 to 1.5 eV": 0.29}, "shares_at_the_fermi_level_percent": {"Ni 3d": 64, "S 3p": 24, "Ti 3d": 7, "the rest": 5}, "states_at_the_fermi_level_per_eV_per_atom_of_its_element": {"Ni 3d": 0.99, "Ti 3d": 0.41, "S 3p": 0.38}}, "structure": {"cell": {"a": 5.21, "c": 10.286}, "sites": [["Ni", "4c", 0, 0.5, 0], ["Ni", "4e", 0, 0, 0.2549], ["Ti", "2a", 0, 0, 0], ["S", "8i", 0.2454, 0.2454, 0.372]], "relaxed_in": "r²SCAN", "starting_structure": "a calculated one from the Alexandria database"}, "ground_state": {"method": "r²SCAN", "program": "our DFT code", "energy_above_hull_meV_per_atom": 131, "magnetic_order": "antiferromagnetic", "kind_of_order_is_decided_in_this_method": false}, "notes_on_the_results": {"notes": ["Within 1.5 eV of the Fermi level the density of states, per eV and atom and averaged over about 0.1 eV, is highest (2.25) at the lower end of that range. Unaveraged, it is under 0.002, as in a gap or a very light band, from about +0.57 to +1.57 eV.", "The remaining notes are on the crystal's structure and ground state.", "The magnetic order is undecided, since the lowest states are too close to rank with confidence. DFT often gives a metal weak moments that the real one lacks, so this one's may not be real."]}, "run_times": {"this_property": ["Our DFT code, r²SCAN single point with density of states (18 atoms, 196 k-points, 1,183-point k-mesh for the density of states, spin-polarised): 3.0 min on 16 vCPUs (Intel Xeon)."]}}